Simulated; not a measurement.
{"formula": "Zr7Co3", "space_group": "P6_3mc", "property": "optical response and colour of a metal", "method": {"name": "r²SCAN", "program": "dft", "known_error": "In our tests on 21 metals, its reflectance near 633 nm missed the measured one by 4 percentage points in the median, but by 19 to 28 in copper, TiN and AuAl₂, and in an earlier test by 38 in VN."}, "notes": ["The spectrum is that of independent particles, without local fields or spin–orbit coupling. The free electrons' damping isn't calculated, but taken as 0.1 eV. The transitions between bands are smeared by 0.1 eV, and their lifetimes, which would smooth peaks and dips, are left out.", "A reflectance is a flat surface's at normal incidence, and the colour is that of its mirror reflection in daylight. They and ε are means over polarisations. The film is free-standing and has that mean ε, and the sunlight is AM1.5G. The sphere is far smaller than the wavelength, and a value for a range is a mean over photon energy.", "The lowest plasmon is taken as the first energy at which ε₁ rises through zero with an ε₂ under 2, or under 5 if that zero is sharp. The strongest peak of energy loss can lie far higher. Over 8 eV ε₁ often grazes zero, so the plasmon can be many eV wide, and another zero could have counted. Its energy hasn't been tested against measurement.", "The remaining notes are on the crystal's structure and ground state.", "r²SCAN puts the magnetic metals Cr, Fe and Co too low in energy beside many of their compounds, so one that has been made can seem unstable, most of all where that element is among its competing phases."], "structure": {"cell": {"a": 8.901, "c": 5.601}, "sites": [["Zr", "2b", "1/3", "2/3", 0], ["Zr", "6c", 0.1298, 0.8702, 0.2024], ["Zr", "6c", 0.4616, 0.5384, 0.5084], ["Co", "6c", 0.1889, 0.8111, 0.7552]], "relaxed_in": "r²SCAN", "starting_structure": "a calculated one from the Alexandria database"}, "values": {"unscreened_plasma_energy_of_free_electrons_eV": 1.69, "polarisation_of_plasmon_and_onset": "none, as they are those of the mean ε", "lowest_plasmon_eV": 16.73, "interband_onset_eV": null, "reflectance_percent": {"450 nm": 57, "550 nm": 59, "633 nm": 60, "650 nm": 60}, "permittivity_at_633_nm": {"ε1": -2.2, "ε2": 28}, "interband_ε2": {"0.5 eV": 129, "0.75 eV": 76, "1 eV": 47, "1.25 eV": 35, "1.5 eV": 31, "2 eV": 27, "3 eV": 17, "5 eV": 8.9}, "plasmonic_quality_−ε1/ε2_at_633_nm": 0.08, "colour_CIELAB": {"L*": 82, "a*": -1, "b*": 3, "C*": 3}, "sunlight_absorbed_by_an_opaque_piece_percent": 37, "daylight_through_a_10_nm_film_percent": 18, "width_of_hyperbolic_range_eV": 0.0, "absorption_of_a_small_sphere_in_water_um2_per_um3": {"400 to 700 nm": 13, "700 to 1350 nm": 4.3}, "mean_interband_ε2_from_800_to_2500_nm": 58}, "ground_state": {"method": "r²SCAN", "program": "dft", "energy_above_hull_meV_per_atom": 29, "magnetic_order": "none"}, "notes_on_the_results": {"notes": ["The mean ε₁ first rises through zero at 1.46 eV, but with an ε₂ of 31 that is too damped to count as a plasmon. The lowest zero that is sharp, or has little loss, is the plasmon at 16.73 eV.", "The mean ε₂ of the transitions between bands is already over 1 at 0.3 eV, the lowest energy that is looked at, so no onset is given. A clear window, in which it stays under 1 just above the plasmon, is looked for only where the plasmon lies under 5 eV.", "At 633 nm, by axis, ε is −5.1 + 30i across c and 3.4 + 23i along c. Depending on the polarisation, it reflects 63% across c and 54% along c, a contrast of 9 points.", "The absorption of a small sphere of it in water has no strong, clear peak between 0.5 and 5 eV, but rises to 60 μm² per μm³ by 5 eV. The sphere's plasmon needs ε₁ near −3.5 and a small ε₂.", "From 1.72 eV to 2.32 eV, ε₁ is negative for one polarisation and positive for another, and that is the widest of several such stretches. But to count as hyperbolic it has to be larger in size than ε₂ in both, and no such range is 0.05 eV wide. Within that stretch it comes nearest at 1.93 eV, where ε is −4.7 + 31i across c and 3.5 + 23i along c."]}, "run_times": {"this_property": ["r²SCAN single point with independent-particle optics (20 atoms, 200 k-points, 347 bands, k·p interpolation between the k-points): 5.3 min on 4 vCPUs (Intel Xeon)."]}}